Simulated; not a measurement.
{"formula": "Sn4GeSe5", "space_group": "I4", "property": "refractive index and optical absorption", "method": {"name": "r²SCAN+rVV10 by independent particles, moved to HSE06's gap, without excitons, local fields, phonons or spin–orbit coupling", "program": "dft", "known_error": "In our tests on 54 crystals with direct gaps over 1.2 eV, it missed the refractive index measured below the gap by 3% on average, while Abbe numbers were about a quarter too high, and absorption near the edge was often only half the measured."}, "notes": ["Coordinates of k are in the reciprocal axes of the conventional cell.", "The remaining notes are on the crystal's structure and ground state.", "With spin–orbit coupling a gap in r²SCAN+rVV10 is usually too narrow, so it needn't be nearer the real one than the gap without."], "caution": "Some of these results are doubtful; see the notes after them.", "structure": {"cell": {"a": 9.36, "c": 5.984}, "sites": [["Sn", "8c", 0.1005, 0.3005, 0], ["Ge", "2a", 0, 0, 0.4804], ["Se", "2a", 0, 0, 0.0498], ["Se", "8c", 0.099, 0.2902, 0.525]], "relaxed_in": "r²SCAN+rVV10", "starting_structure": "a calculated one from the Alexandria database"}, "values": {"refractive_index_at_long_wavelengths": 5.9, "electronic_permittivity": 34.8, "refractive_index_at_589_nm": 5.45, "refractive_index_at_589_nm_by_polarisation": {"across c": 5.64, "along c": 5.07}, "birefringence_at_long_wavelengths": 0.635, "birefringence_at_589_nm": 0.565, "abbe_number": null, "onset_of_direct_absorption_at_1_per_μm_eV": 0.54, "onset_above_band_gap_eV": 0.01, "onset_of_direct_absorption_at_10_per_μm_eV": 0.6, "direct_absorption_at_589_nm_per_μm": 80, "efficiency_of_an_ideal_solar_cell_0.5_μm_thick_by_direct_absorption_percent": 15.9}, "ground_state": {"method": "r²SCAN+rVV10", "program": "dft", "energy_above_hull_meV_per_atom": 54, "magnetic_order": "none"}, "notes_on_the_results": {"notes": ["Every transition is moved up by 0.08 eV, which makes the least direct gap 0.54 eV, as in HSE06. That is also its band gap, to within 0.02 eV.", "The transition across r²SCAN+rVV10's least direct gap, at a point near k = (0.45, 0.03, 0.43), is allowed: its Kane energy 2|p|²/m is 2.85 eV, as a mean over polarisations (2.7 across c and 3.2 along c).", "Up to 8 eV, the mean ε₂, smoothed, has peaks of 42 at 2.3 eV and 4.1 at 7.1 eV.", "Light of 589 nm lies above the direct gap, so the index there is the real part of a complex one, which we haven't tested and which can change fast with the wavelength. The mean index doesn't rise from 656 nm to 486, where it is 5.73 and 3.51, so it has no Abbe number.", "Sunlight (AM1.5G) offers 66.0 mA/cm² above the band gap of 0.52 eV, of which a film 500 nm thick on a mirror, with no reflection at its front, absorbs 65.4. With only the radiative loss of a perfect absorber with that gap, a film's efficiency would be 15.9%.", "Spin–orbit coupling, which is left out, narrows the least direct gap by 0.19 eV, and may move the onsets by as much. A solar cell's efficiency could be far from this one.", "The onsets share the error of HSE06's gap. In our tests on 27 semiconductors to which it gave under 1 eV, HSE06 missed the measured gap by 0.2 eV on average.", "The remaining notes are on the crystal's structure and ground state.", "In r²SCAN+rVV10, a gap as narrow as this crystal's is often half the real one, or less."]}, "run_times": {"this_property": ["HSE06 single point with band energies (10 atoms, 81 k-points, bands at 6 k-points): 74 s on 16 vCPUs (AMD EPYC).", "r²SCAN+rVV10 single point with independent-particle optics, 2 runs (10 atoms, 160 k-points): 53 s (1 k-point for the optics, 14 empty bands) and 14 min (48 empty bands) on 4 vCPUs (AMD EPYC).", "Together these used 78 vCPU-minutes."]}}